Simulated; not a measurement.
{"series": "Ions by the loss of NEt2 from GaHₙ(NEt2), in the gas", "what_changes": "the number of H ligands, n", "about": "These values are gathered from the members' own records, and the series may have further members that aren't given here. A pair of members is compared in the methods that have both. The methods disagree on it if two put it in opposite orders, each by more than any stated margin, and it's otherwise too close to tell if one is within that margin. Signs are counted likewise. A percentage is null where the mean size is within the margin. Agreement between methods doesn't show that they're right.", "quantities": [{"quantity": "the threshold at 0 K of dissociative attachment, with the electron on what is lost, in eV", "methods_and_checks": ["A threshold is the least energy that an electron has to bring for the parts at rest, with no barrier or resonance calculated, and a negative one means that the step gives out energy. Single points in PySCF, in a triple-zeta basis with diffuse functions (quadruple zeta for CCSD(T)), on ωB97X-D3(BJ) structures, with a shared spin–orbit shift and, unless the value is vertical, zero-point energy. A member may never have been made. Each ion has the lowest form that any start reached. Other isomers weren't searched for, and may lie lower. Thresholds of attachment aren't checked against measurements."], "members": [{"member": "e⁻ + Ga(NEt2) → Ga + NEt2⁻", "ωB97M-V": 2.38, "PBE0-D3(BJ)": 2.41, "r²SCAN-D4": 2.37, "B2GP-PLYP-D3(BJ)": 2.52, "CCSD(T)": 2.44}, {"member": "e⁻ + GaH2(NEt2) → GaH2 + NEt2⁻", "ωB97M-V": 2.69, "PBE0-D3(BJ)": 2.66, "r²SCAN-D4": 2.56, "B2GP-PLYP-D3(BJ)": 2.82, "CCSD(T)": 2.8}], "agreement": {"margin": 0.05, "all methods": {"on_each_member's_sign": {"agree": 2, "disagree": 0}, "on_each_pair's_order": {"agree": 1, "disagree": 0}}, "PBE0-D3(BJ) against ωB97M-V": {"on_each_member's_sign": {"agree": 2, "disagree": 0}, "on_each_pair's_order": {"agree": 1, "disagree": 0}, "mean_difference": 0.0, "mean_absolute_difference_as_percent_of_the_mean_size": 1.2, "mean_absolute_difference_in_changes_between_members_as_percent_of_their_mean_size": 19.4}, "r²SCAN-D4 against ωB97M-V": {"on_each_member's_sign": {"agree": 2, "disagree": 0}, "on_each_pair's_order": {"agree": 1, "disagree": 0}, "mean_difference": -0.07, "mean_absolute_difference_as_percent_of_the_mean_size": 2.8, "mean_absolute_difference_in_changes_between_members_as_percent_of_their_mean_size": 38.7}, "B2GP-PLYP-D3(BJ) against ωB97M-V": {"on_each_member's_sign": {"agree": 2, "disagree": 0}, "on_each_pair's_order": {"agree": 1, "disagree": 0}, "mean_difference": 0.135, "mean_absolute_difference_as_percent_of_the_mean_size": 5.3, "mean_absolute_difference_in_changes_between_members_as_percent_of_their_mean_size": 3.2}, "CCSD(T) against ωB97M-V": {"on_each_member's_sign": {"agree": 2, "disagree": 0}, "on_each_pair's_order": {"agree": 1, "disagree": 0}, "mean_difference": 0.085, "mean_absolute_difference_as_percent_of_the_mean_size": 3.4, "mean_absolute_difference_in_changes_between_members_as_percent_of_their_mean_size": 16.1}}}, {"quantity": "the threshold at 0 K of dissociative ionisation, in eV", "methods_and_checks": ["A threshold is the least energy that an electron has to bring for the parts at rest, with no barrier or resonance calculated, and a negative one means that the step gives out energy. Single points in PySCF, in a triple-zeta basis with diffuse functions (quadruple zeta for CCSD(T)), on ωB97X-D3(BJ) structures, with a shared spin–orbit shift and, unless the value is vertical, zero-point energy. A member may never have been made. Each ion has the lowest form that any start reached. Other isomers weren't searched for, and may lie lower. The check that follows covers only the members that are marked as within it. On 16 measured thresholds of dissociative ionisation (of halomethanes, three hydrides and three carbonyls), ωB97M-V is off by a mean of 0.25 eV (2.1%), which passes the limit of 3% that was set beforehand, as do its trends."], "members": [{"member": "e⁻ + Ga(NEt2) → Ga⁺ + NEt2 + 2 e⁻", "ωB97M-V": 8.95, "PBE0-D3(BJ)": 9.02, "r²SCAN-D4": 9.13, "B2GP-PLYP-D3(BJ)": 9.14, "CCSD(T)": 9.15}, {"member": "e⁻ + GaH2(NEt2) → GaH2⁺ + NEt2 + 2 e⁻", "ωB97M-V": 10.31, "PBE0-D3(BJ)": 10.28, "r²SCAN-D4": 10.32, "B2GP-PLYP-D3(BJ)": 10.44, "CCSD(T)": 10.54}], "agreement": {"margin": 0.05, "all methods": {"on_each_member's_sign": {"agree": 2, "disagree": 0}, "on_each_pair's_order": {"agree": 1, "disagree": 0}}, "PBE0-D3(BJ) against ωB97M-V": {"on_each_member's_sign": {"agree": 2, "disagree": 0}, "on_each_pair's_order": {"agree": 1, "disagree": 0}, "mean_difference": 0.02, "mean_absolute_difference_as_percent_of_the_mean_size": 0.5, "mean_absolute_difference_in_changes_between_members_as_percent_of_their_mean_size": 7.4}, "r²SCAN-D4 against ωB97M-V": {"on_each_member's_sign": {"agree": 2, "disagree": 0}, "on_each_pair's_order": {"agree": 1, "disagree": 0}, "mean_difference": 0.095, "mean_absolute_difference_as_percent_of_the_mean_size": 1.0, "mean_absolute_difference_in_changes_between_members_as_percent_of_their_mean_size": 12.5}, "B2GP-PLYP-D3(BJ) against ωB97M-V": {"on_each_member's_sign": {"agree": 2, "disagree": 0}, "on_each_pair's_order": {"agree": 1, "disagree": 0}, "mean_difference": 0.16, "mean_absolute_difference_as_percent_of_the_mean_size": 1.7, "mean_absolute_difference_in_changes_between_members_as_percent_of_their_mean_size": 4.4}, "CCSD(T) against ωB97M-V": {"on_each_member's_sign": {"agree": 2, "disagree": 0}, "on_each_pair's_order": {"agree": 1, "disagree": 0}, "mean_difference": 0.215, "mean_absolute_difference_as_percent_of_the_mean_size": 2.2, "mean_absolute_difference_in_changes_between_members_as_percent_of_their_mean_size": 2.2}}}, {"quantity": "the threshold at 0 K of dissociative attachment, with the electron on what remains, in eV", "methods_and_checks": ["A threshold is the least energy that an electron has to bring for the parts at rest, with no barrier or resonance calculated, and a negative one means that the step gives out energy. Single points in PySCF, in a triple-zeta basis with diffuse functions (quadruple zeta for CCSD(T)), on ωB97X-D3(BJ) structures, with a shared spin–orbit shift and, unless the value is vertical, zero-point energy. A member may never have been made. Each ion has the lowest form that any start reached. Other isomers weren't searched for, and may lie lower. Thresholds of attachment aren't checked against measurements."], "members": [{"member": "e⁻ + Ga(NEt2) → Ga⁻ + NEt2", "note": "One determinant may give only part of the spin–orbit lowering of the free Ga⁻, so thresholds that produce it may be too high.", "ωB97M-V": 2.86, "PBE0-D3(BJ)": 2.65, "r²SCAN-D4": 2.55, "B2GP-PLYP-D3(BJ)": 3.02, "CCSD(T)": 2.92}, {"member": "e⁻ + GaH2(NEt2) → GaH2⁻ + NEt2", "ωB97M-V": 2.17, "PBE0-D3(BJ)": 2.12, "r²SCAN-D4": 2.06, "B2GP-PLYP-D3(BJ)": 2.41, "CCSD(T)": 2.34}], "agreement": {"margin": 0.05, "all methods": {"on_each_member's_sign": {"agree": 2, "disagree": 0}, "on_each_pair's_order": {"agree": 1, "disagree": 0}}, "PBE0-D3(BJ) against ωB97M-V": {"on_each_member's_sign": {"agree": 2, "disagree": 0}, "on_each_pair's_order": {"agree": 1, "disagree": 0}, "mean_difference": -0.13, "mean_absolute_difference_as_percent_of_the_mean_size": 5.2, "mean_absolute_difference_in_changes_between_members_as_percent_of_their_mean_size": 23.2}, "r²SCAN-D4 against ωB97M-V": {"on_each_member's_sign": {"agree": 2, "disagree": 0}, "on_each_pair's_order": {"agree": 1, "disagree": 0}, "mean_difference": -0.21, "mean_absolute_difference_as_percent_of_the_mean_size": 8.3, "mean_absolute_difference_in_changes_between_members_as_percent_of_their_mean_size": 29.0}, "B2GP-PLYP-D3(BJ) against ωB97M-V": {"on_each_member's_sign": {"agree": 2, "disagree": 0}, "on_each_pair's_order": {"agree": 1, "disagree": 0}, "mean_difference": 0.2, "mean_absolute_difference_as_percent_of_the_mean_size": 8.0, "mean_absolute_difference_in_changes_between_members_as_percent_of_their_mean_size": 11.6}, "CCSD(T) against ωB97M-V": {"on_each_member's_sign": {"agree": 2, "disagree": 0}, "on_each_pair's_order": {"agree": 1, "disagree": 0}, "mean_difference": 0.115, "mean_absolute_difference_as_percent_of_the_mean_size": 4.6, "mean_absolute_difference_in_changes_between_members_as_percent_of_their_mean_size": 15.9}}}]}